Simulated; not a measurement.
{"formula": "Y2CuPdO6", "space_group": "P2_1/c", "property": "band gap", "method": {"name": "HSE06, without phonons or spin–orbit coupling", "program": "dft", "known_error": "In our tests on nine magnetic oxides of copper, HSE06's gap was always wider than the measured one, by 1.4 eV on average."}, "notes": ["The least direct gap is taken within one spin.", "Coordinates of k are in the reciprocal axes of the conventional cell.", "The remaining notes are on the crystal's structure and ground state.", "r²SCAN binds monovalent Cu in oxides too weakly against divalent Cu and the metal, by about 0.1 eV for each Cu atom in our test against measurement. So it makes Cu₂O unstable against CuO and Cu, though the real one is stable.", "r²SCAN can choose the wrong magnetic order, or give one to a crystal that really has none."], "structure": {"cell": {"a": 5.313, "b": 5.798, "c": 9.044, "beta": 125.6}, "sites": [["Y", "4e", 0.2726, 0.0825, 0.7503], ["Cu", "2a", 0, 0, 0], ["Pd", "2d", 0.5, 0, 0.5], ["O", "4e", 0.1242, 0.0451, 0.2445], ["O", "4e", 0.2427, 0.684, 0.0562], ["O", "4e", 0.3775, 0.1957, 0.0549]], "relaxed_in": "r²SCAN", "starting_structure": "a calculated one from the Alexandria database"}, "values": {"band_gap_eV": 1.95, "gap_type": "indirect", "valence_top_at": "zone-boundary point k = (0.5, 0, 0)", "conduction_bottom_at": "zone-boundary point k = (0.5, 0.5, −0.5)", "least_direct_gap_eV": 2.23, "least_direct_gap_at": "zone-boundary point k = (0.5, 0.5, −0.5)", "sizes_of_the_largest_moments_within_atomic_spheres_μB": {"Cu": 0.74}}, "ground_state": {"method": "r²SCAN", "program": "dft", "energy_above_hull_meV_per_atom": 45, "band_gap_eV": 0.18, "magnetic_order": "ferromagnetic"}, "notes_on_the_results": {"notes": ["Both edges belong to the minority spin."]}, "run_times": {"this_property": ["HSE06 single point with band energies, 2 runs (20 atoms, 36 k-points, spin-polarised): 56 s (bands at 9 k-points) and 57 s (bands at 5 k-points) on 16 vCPUs (AMD EPYC)."]}}